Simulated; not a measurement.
{"material": "LuCuSn", "space_group": "P6_3mc (186)", "method": "Plane-wave PAW DFT in our DFT code, on a perfect, fully ordered crystal, which may really be disordered, or stable only at another pressure or temperature. The main method, r²SCAN, relaxed it at 0 K within its space group, and searched its primitive cell for a lower electronic or magnetic state. Its Fermi surface is in r²SCAN, PBEsol, LAK (the meta-GGA of Lebeda, Aschebrock and Kümmel), HSE06 and r²SCAN with spin–orbit coupling, all from that structure and any moments, with no further search. Spin–orbit coupling is left out unless it's named. The interpolated bands were cut into sheets at a row of energies, for a thermal mean at 295 K, and Chambers's formula was summed over the electrons' semiclassical orbits on them, without magnetic breakdown. Except in any section on phonons, the scattering isn't calculated. Every state is assumed to have either the same mean free path λ or the same relaxation time, whose size then cancels from the weak-field Hall coefficient.", "definitions": "The Hall tensor R is that of E = (R B) × J, and is negative for electrons. Its mean is a third of its trace. The Hall density is 1/|eR|, from that mean, and counts the carriers only for a single round pocket. ρλ is the resistivity times an equal path, and its mean is that of the mean conductivity. The Hall mobility is the size of the mean R over the mean resistivity, so in an anisotropic metal it mixes directions. It's left out where the anisotropy is extreme, or puts it above the mobility for every choice of axes. The ballistic conductance is per area of the named plane. x lies along a, y in the plane of a and b, and z at right angles to both.", "tests": "Our tests, as shares of a Hall tensor's largest component (or of 0.5e-10 m³/C, if that is more), for assumed scattering: in the main method, finer meshes and sheets moved about 4,000 metals' tensors at 0 K by a median 0.3%, about one in 100 by over 10%, and the worst by 56%. Our own sum over the triangles stands in for the orbits where the usual sheets failed, where ρλ differs over tenfold between directions, or where the tensors at 0 and 295 K lie very far apart. In PBEsol, VASP with BoltzTraP2 repeated 131 cells of up to 8 atoms within a median 2.5% for equal paths and 5% for equal times, though a tenth were over about 20% off, and the worst 73%. The finer settings moved the mean transverse magnetoresistance at 100 T nm by a median 0.3% of itself and up to 20%, where it's over 0.001%. HSE06's k-mesh is twice as coarse as the others', and neither it nor the phonons' meshes were tested.", "lab_check": "Our Hall coefficients missed their lab check, which was fixed beforehand for equal paths. In 15 nonmagnetic compounds at room temperature, two of them silicides and none an aluminide, the main method's differed from the measured ones by a median 59%, with one sign wrong, and 5 of 14 elements' signs were wrong too. For equal times the compounds' differed by 57%, with no sign wrong. With the phonons' own scattering they differed by 39%, with no sign wrong, in the 14 that gave a value. Most of the measurements are of films or were read off figures, and three doubtful ones were left out. Other studies of three of our worst misses, which we looked for only afterwards, differ from those used by up to tenfold and lie nearer to ours, so these figures may overstate our errors up to twofold.", "doubts": ["Some of these results are doubtful; see the notes after them."], "with_the_phonons'_scattering": "Its phonons weren't calculated, so its stability is unchecked too.", "Hall_coefficient_at_295_K_for_assumed_scattering_1e-10_m3_C": {"r²SCAN": {"equal_mean_free_paths": {"field along a": -18.0, "field along c": -0.001, "mean": -12.0}, "equal_relaxation_times": {"field along a": 16.3, "field along c": 27.2, "mean": 19.9}}, "PBEsol": {"equal_mean_free_paths": {"field along a": -14.2, "field along c": -0.635, "mean": -9.66}, "equal_relaxation_times": {"field along a": 8.85, "field along c": 18.3, "mean": 12.0}}, "LAK": {"equal_mean_free_paths": {"field along a": -17.6, "field along c": -0.381, "mean": -11.8}, "equal_relaxation_times": {"field along a": 17.5, "field along c": 27.2, "mean": 20.7}}, "HSE06": {"equal_mean_free_paths": {"field along a": -17.8, "field along c": -1.14, "mean": -12.2}, "equal_relaxation_times": {"field along a": 15.4, "field along c": 24.3, "mean": 18.4}}, "r²SCAN with spin–orbit coupling": {"equal_mean_free_paths": {"field along a": -18.1, "field along c": -0.07, "mean": -12.1}, "equal_relaxation_times": {"field along a": 16.2, "field along c": 27.1, "mean": 19.8}}}, "its_mean_for_equal_paths": {"sign": "All 5 methods with a value have it negative, though they share that assumption.", "range_across_methods_1e-10_m3_C": 2.54, "as_percent_of_their_mean_size": 22.0, "equal_times_give_the_opposite_sign_in": ["r²SCAN", "PBEsol", "LAK", "HSE06", "r²SCAN with spin–orbit coupling"]}, "by_band_in_r²SCAN_for_equal_paths": {"about": "The bands near the Fermi level, upwards in energy, but for those with next to no part. Two that a screw axis sticks together on a face of the zone count as one.", "bands": [{"percent_of_the_conductivity": 43.3, "part_of_the_mean_Hall_coefficient_1e-10_m3_C": 19.3}, {"percent_of_the_conductivity": 56.7, "part_of_the_mean_Hall_coefficient_1e-10_m3_C": -31.3}]}, "magnetoresistance": {"about": "The rise of the resistivity in a field, in % and to no finer than 0.001, for equal paths. It depends only on the field times the path. A mean is over fields and currents along x, y and z. These values have no lab check.", "transverse_mean": {"r²SCAN": {"100 T nm": 0.94, "1000 T nm": 64.0}, "PBEsol": {"100 T nm": 0.83, "1000 T nm": 56.0}, "LAK": {"100 T nm": 0.93, "1000 T nm": 64.0}, "HSE06": {"100 T nm": 0.97, "1000 T nm": 65.0}, "r²SCAN with spin–orbit coupling": {"100 T nm": 0.96, "1000 T nm": 64.0}}, "longitudinal_mean": {"r²SCAN": {"100 T nm": 0.14, "1000 T nm": 5.0}, "PBEsol": {"100 T nm": 0.13, "1000 T nm": 4.7}, "LAK": {"100 T nm": 0.14, "1000 T nm": 5.0}, "HSE06": {"100 T nm": 0.15, "1000 T nm": 5.3}, "r²SCAN with spin–orbit coupling": {"100 T nm": 0.15, "1000 T nm": 5.0}}, "in_r²SCAN_at_100_T_nm": {"field along x": {"current along x": 0.16, "current along y": 0.82, "current along z": 0.81}, "field along y": {"current along x": 0.82, "current along y": 0.17, "current along z": 0.82}, "field along z": {"current along x": 1.2, "current along y": 1.2, "current along z": 0.084}}}, "Fermi_surface": {"r²SCAN": {"rho_lambda_1e-16_ohm_m2": {"along a": 46.5, "along c": 110.0, "mean": 57.5}, "mean_speed_1e5_m_s": 6.47, "ballistic_conductance_1e15_S_m2": {"(0001)": 0.0859, "(10-10)": 0.146, "(11-20)": 0.15, "(10-11)": 0.136}}, "PBEsol": {"rho_lambda_1e-16_ohm_m2": {"along a": 39.8, "along c": 95.2, "mean": 49.4}, "mean_speed_1e5_m_s": 6.29, "ballistic_conductance_1e15_S_m2": {"(0001)": 0.0998, "(10-10)": 0.17, "(11-20)": 0.175, "(10-11)": 0.159}}, "LAK": {"rho_lambda_1e-16_ohm_m2": {"along a": 46.7, "along c": 110.0, "mean": 57.8}, "mean_speed_1e5_m_s": 6.54, "ballistic_conductance_1e15_S_m2": {"(0001)": 0.0857, "(10-10)": 0.145, "(11-20)": 0.149, "(10-11)": 0.136}}, "HSE06": {"rho_lambda_1e-16_ohm_m2": {"along a": 47.2, "along c": 112.0, "mean": 58.6}, "mean_speed_1e5_m_s": 7.43, "ballistic_conductance_1e15_S_m2": {"(0001)": 0.0844, "(10-10)": 0.144, "(11-20)": 0.147, "(10-11)": 0.134}}, "r²SCAN with spin–orbit coupling": {"rho_lambda_1e-16_ohm_m2": {"along a": 46.8, "along c": 110.0, "mean": 57.9}, "mean_speed_1e5_m_s": 6.39, "ballistic_conductance_1e15_S_m2": {"(0001)": 0.0854, "(10-10)": 0.145, "(11-20)": 0.149, "(10-11)": 0.135}}}, "at_0_K": {"Hall_coefficient_1e-10_m3_C": {"r²SCAN": {"equal_mean_free_paths": {"field along a": -18.3, "field along c": -0.151, "mean": -12.3}, "equal_relaxation_times": {"field along a": 16.2, "field along c": 27.2, "mean": 19.9}}, "PBEsol": {"equal_mean_free_paths": {"field along a": -14.4, "field along c": -0.708, "mean": -9.86}, "equal_relaxation_times": {"field along a": 8.77, "field along c": 18.4, "mean": 12.0}}, "LAK": {"equal_mean_free_paths": {"field along a": -17.9, "field along c": -0.529, "mean": -12.1}, "equal_relaxation_times": {"field along a": 17.4, "field along c": 27.2, "mean": 20.7}}, "HSE06": {"equal_mean_free_paths": {"field along a": -18.1, "field along c": -1.25, "mean": -12.5}, "equal_relaxation_times": {"field along a": 15.4, "field along c": 24.3, "mean": 18.4}}, "r²SCAN with spin–orbit coupling": {"equal_mean_free_paths": {"field along a": -18.4, "field along c": -0.212, "mean": -12.4}, "equal_relaxation_times": {"field along a": 16.1, "field along c": 27.1, "mean": 19.8}}}, "largest_change_of_a_component_with_finer_meshes_and_sheets_in_r²SCAN": {"equal_mean_free_paths": {"1e-10_m3_C": 0.013, "percent_of_the_largest_component": 0.1}, "equal_relaxation_times": {"1e-10_m3_C": 0.013, "percent_of_the_largest_component": 0.0}}}, "copper_calculated_likewise": {"Hall_coefficient_at_295_K_1e-10_m3_C": {"with_the_phonons'_scattering": {"r²SCAN": -0.399, "PBEsol": -0.389, "RPBE": -0.477}, "equal_mean_free_paths": {"r²SCAN": -0.357, "PBEsol": -0.358, "LAK": -0.35, "HSE06": -0.375}, "equal_relaxation_times": {"r²SCAN": -0.452, "PBEsol": -0.453, "LAK": -0.444, "HSE06": -0.472}}, "transverse_magnetoresistance_at_100_T_nm_percent": {"r²SCAN": 0.027, "PBEsol": 0.027, "LAK": 0.027, "HSE06": 0.028}}, "structure_in_r²SCAN": {"conventional_cell": {"lengths_A": [4.4573, 4.4573, 7.1136], "angles_deg": [90.0, 90.0, 120.0]}, "primitive_vectors_A": [[4.4573, 0.0, 0.0], [-2.2287, 3.8602, 0.0], [0.0, 0.0, 7.1136]], "fractional_sites": [["Lu", 0.0, 0.0, 0.9999], ["Lu", 0.0, 0.0, 0.4999], ["Cu", 0.3333, 0.6667, 0.1679], ["Cu", 0.6667, 0.3333, 0.6679], ["Sn", 0.3333, 0.6667, 0.7689], ["Sn", 0.6667, 0.3333, 0.2689]]}, "notes_on_the_results": {"doubts": ["The mean Hall coefficient's sign depends on the scattering: r²SCAN's for equal paths is the opposite of that for equal times, and so may be wrong.", "In r²SCAN its bands' parts of the mean Hall coefficient for equal paths nearly cancel, so unequal scattering could change even its sign.", "In r²SCAN its ρλ differs 2.4-fold between directions, so a polycrystal's Hall coefficient can lie far from this mean."]}, "run_times": ["r²SCAN relaxation of the crystal, with a search for lower electronic states, in our DFT code (6 atoms): 78 s on 32 vCPUs (AMD EPYC).", "r²SCAN Fermi sheets at 295 K, with their orbits in a magnetic field, in our DFT code (6 atoms): 47 s on 16 vCPUs (Intel Xeon).", "r²SCAN Fermi sheets at 0 K, with their orbits in a magnetic field, in our DFT code, 2 runs (6 atoms): 25 to 30 s each on 16 vCPUs (AMD EPYC, Intel Xeon).", "PBEsol Fermi sheets at 295 K, with their orbits in a magnetic field, in our DFT code (6 atoms): 37 s on 16 vCPUs (AMD EPYC).", "PBEsol Fermi sheets at 0 K, with their orbits in a magnetic field, in our DFT code (6 atoms): 10 s on 16 vCPUs (AMD EPYC).", "LAK Fermi sheets at 295 K, with their orbits in a magnetic field, in our DFT code (6 atoms): 57 s on 16 vCPUs (Intel Xeon).", "LAK Fermi sheets at 0 K, with their orbits in a magnetic field, in our DFT code (6 atoms): 42 s on 16 vCPUs (Intel Xeon).", "HSE06 Fermi sheets at 295 K, with their orbits in a magnetic field, in our DFT code (6 atoms): 127 s on 16 vCPUs (Intel Xeon).", "HSE06 Fermi sheets at 0 K, with their orbits in a magnetic field, in our DFT code (6 atoms): 51 s on 16 vCPUs (AMD EPYC).", "r²SCAN with spin–orbit coupling Fermi sheets at 295 K, with their orbits in a magnetic field, in our DFT code (6 atoms): 118 s on 16 vCPUs (Intel Xeon).", "r²SCAN with spin–orbit coupling Fermi sheets at 0 K, with their orbits in a magnetic field, in our DFT code (6 atoms): 121 s on 16 vCPUs (Intel Xeon)."]}